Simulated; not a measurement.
{"formula": "Tl2(SeH)Cl", "space_group": "P2_1/m", "property": "electric field gradients and quadrupole couplings", "method": {"name": "r²SCAN+rVV10", "program": "dft", "known_error": "In our tests on 74 crystals, 83 quadrupole couplings of various elements lay typically 10% from the measured ones, and within 25% four times in five, though small ones can be far off."}, "notes": ["The gradients are for atoms at rest. Vzz is the tensor's principal value of largest size. A coupling is the size of eQVzz/h, for the isotope's tabulated quadrupole moment Q (Stone, IAEA, INDC(NDS)-0833, 2021). A site's number counts its element's sites in the structure's order.", "Spin–orbit coupling is left out, which can move the gradients at and beside Tl. In our tests it moved some heavy elements' by next to nothing, and Bi's in Bi₂Se₃ by over half.", "We haven't compared a gradient at Tl1 and Tl2 with measurement, so the known error doesn't cover it.", "Our tests had no ²H.", "The remaining notes are on the crystal's structure and ground state.", "Without spin–orbit coupling, the gap in r²SCAN+rVV10 of a halide of Tl or Pb is typically about 10% too narrow.", "With spin–orbit coupling a gap in r²SCAN+rVV10 is usually too narrow, so it needn't be nearer the real one than the gap without."], "caution": "The crystal's structure or ground state is in some doubt; see the notes after the results.", "values": {"sites": {"Tl1": {"Vzz_1e21_V_per_m2": 8.25, "asymmetry": 0.25}, "Tl2": {"Vzz_1e21_V_per_m2": -1.74, "asymmetry": 0.69}, "H": {"Vzz_1e21_V_per_m2": 1.75, "asymmetry": 0.01, "isotope": "2H", "quadrupole_coupling_size_MHz": 0.121, "highest_NQR_line_MHz": 0.091}, "Se": {"Vzz_1e21_V_per_m2": 36.9, "asymmetry": 0.02}, "Cl": {"Vzz_1e21_V_per_m2": 1.6, "asymmetry": 0.49, "Vzz_axis": "towards a neighbouring Tl", "isotope": "35Cl", "quadrupole_coupling_size_MHz": 3.15, "highest_NQR_line_MHz": 1.64}}}, "structure": {"cell": {"a": 6.761, "b": 4.901, "c": 8.496, "beta": 113.43}, "sites": [["Tl", "2e", 0.1316, 0.25, 0.4352], ["Tl", "2e", 0.6888, 0.25, 0.9101], ["H", "2e", 0.6131, 0.25, 0.2036], ["Se", "2e", 0.5574, 0.25, 0.3547], ["Cl", "2e", 0.0729, 0.25, 0.8306]], "relaxed_in": "r²SCAN+rVV10", "starting_structure": "a calculated one from the Alexandria database"}, "ground_state": {"method": "r²SCAN+rVV10", "program": "dft", "energy_above_hull_meV_per_atom": 36, "magnetic_order": "none"}, "notes_on_the_results": {"notes": ["By Löwdin's projections, Cl's p orbital along the axis of Vzz holds 1.80 electrons, and the two across it 1.82 each on average. These counts move charge from anions to cations, so they compare only between sites with like neighbours, and to about 0.03 electron. In our tests an imbalance of under 0.2 electron followed the gradient poorly.", "The remaining notes are on the crystal's structure and ground state.", "The crystal's relaxation moved far from the starting structure."]}, "run_times": {"this_property": ["r²SCAN+rVV10 single point with electric field gradients (10 atoms, 168 k-points): 11 s on 16 vCPUs (Intel Xeon).", "r²SCAN+rVV10 single point (10 atoms, 168 k-points): 8 s on 16 vCPUs (Intel Xeon).", "Together these used 5.1 vCPU-minutes."]}}